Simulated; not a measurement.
{"formula": "Cs2LiCeCl6", "space_group": "Fm-3m", "property": "orbital make-up of the electronic states", "method": {"name": "r²SCAN+U (U = 1 eV on Ce), with Löwdin's projections of the states", "program": "dft", "known_error": "We haven't tested it with a U on an f shell, and without a U another choice of orbitals often changes a share by 10 to 60% of itself, and typically moves a centre by 0.1 eV, or by 0.3 for an early metal's d and 0.7 for a metal's p."}, "notes": ["The DFT code projects the states on free atoms' orbitals, made orthogonal by Löwdin's method, and our own script averages over energy, so counts and shares are approximate.", "A shell's centre is the mean energy of the middle 80% of its filled states, over all its element's atoms, and its marks are the means around their 10% and 90% points. Its count includes its share of the bonds, so a formally empty shell has one too.", "Energies are from the valence-band top, and states are counted down to −12 eV, or −17 for Cs 5p, Ce 5d and Cl 3p. A shell may have gaps between its marks, so its centre is a mean and needn't be a level. Weight in a distant band can pull a mark far out, and the centre too.", "The U lowers the filled states of the shell that it acts on and raises the empty ones, so these figures depend on its size.", "The shares of the highest filled and the lowest empty state are means over any states that are degenerate with them. Those within 0.3 eV can differ, since a flatter band nearby can outweigh that state.", "The rest of the states lies in shells that aren't named, such as most elements' outer s, or in no orbital, as between the atoms. Most metals' empty p shells aren't projected on, so their neighbours' counts and shares take in part of that weight.", "The empty d shell of Cs isn't projected on, so the other atoms' shares take in part of that weight.", "The d shell of Ce is wide enough to take in part of the neighbours' states, so its weight in the filled states can be too high.", "These states are calculated without spin–orbit coupling, which would split Ce 4f and Cs 5p.", "The remaining notes are on the crystal's structure and ground state.", "In our tests on UO₂, CeO₂ and CeF₃, the gap in r²SCAN+U was about 1 to 3 eV too narrow (against the measured gaps in Chen and Kaltsoyannis, J. Phys. Chem. C 126, 11426, 2022; Lukens et al., Chemical Science, 2023; and Itoh et al., Journal of Luminescence, 2009).", "r²SCAN+U can choose the wrong magnetic order, or give one to a crystal that really has none."], "caution": "The crystal's structure or ground state is in some doubt; see the notes after the results.", "structure": {"cell": {"a": 10.689}, "sites": [["Cs", "8c", 0.25, 0.25, 0.25], ["Li", "4a", 0, 0, 0], ["Ce", "4b", 0.5, 0.5, 0.5], ["Cl", "24e", 0.2429, 0, 0]], "relaxed_in": "r²SCAN+U (U = 1 eV on Ce)", "starting_structure": "a calculated one from the Open Quantum Materials Database"}, "values": {"filled_shells": {"Cs 5p": {"electrons_per_atom": 6.0, "centre_eV": -7.98, "lower_mark_eV": -8.0, "upper_mark_eV": -7.9}, "Ce 5d": {"electrons_per_atom": 1.6, "centre_eV": null, "lower_mark_eV": null, "upper_mark_eV": -3.0}, "Ce 4f": {"electrons_per_atom": 1.2, "centre_eV": -0.26, "lower_mark_eV": -2.7, "upper_mark_eV": 0.0}, "Cl 3p": {"electrons_per_atom": 5.6, "centre_eV": -3.03, "lower_mark_eV": -4.0, "upper_mark_eV": -2.4}}, "shares_within_0.3_eV_of_the_valence_band_top_percent": {"Ce 4f": 100}, "shares_within_0.3_eV_of_the_conduction_band_bottom_percent": {"Ce 4f": 96, "Cl 3p": 3, "the rest": 1}, "shares_of_the_highest_filled_state_percent": {"Ce 4f": 100}, "shares_of_the_lowest_empty_state_percent": {"Ce 4f": 96, "Cl 3p": 2, "the rest": 2}, "other_spins_edge_below_the_valence_band_top_eV": 2.11, "other_spins_edge_above_the_conduction_band_bottom_eV": 0.86, "top_and_bottom_have_opposite_spins": false}, "ground_state": {"method": "r²SCAN+U", "program": "dft", "energy_above_hull_meV_per_atom": 1, "magnetic_order": "ferromagnetic", "kind_of_order_is_decided_in_this_method": false}, "notes_on_the_results": {"notes": ["Part of Ce 5d lies far down, among the s bands, which pull its lower mark down to −15.3 eV, and can pull its centre too, which comes out at −5.24 eV, so neither is given as a value.", "The highest energy at which Cs 5p holds most of the states is −7.90 eV, and the next band begins 3.30 eV above that.", "The remaining notes are on the crystal's structure and ground state.", "The magnetic order is undecided, since the lowest states are too close to rank with confidence. The spins lie 7.6 Å or more apart and hardly couple, so they would be paramagnetic at all but the lowest temperatures.", "The electrons with a U may settle in several states, and this is the lowest that a search found in this cell."]}, "run_times": {"this_property": ["r²SCAN+U single point with density of states (10 atoms, 4×4×4 k-mesh, 9×9×9 k-mesh for the density of states, spin-polarised): 18 s on 16 vCPUs (Intel Xeon)."]}}